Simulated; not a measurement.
{"formula": "TiTe3O8", "space_group": "Ia-3", "property": "orbital make-up of the electronic states", "method": {"name": "r²SCAN, with Löwdin's projections of the states", "program": "our DFT code", "known_error": "In our tests on 61 crystals, our DFT code and VASP agreed within 0.05 eV on a centre and 1 point on a share nine times in ten, but another choice of orbitals often changes a share by 10 to 60% of itself, and typically moves a centre by 0.1 eV, or by 0.3 for an early metal's d and 0.7 for a metal's p."}, "notes": ["Our DFT code projects the states on free atoms' orbitals, made orthogonal by Löwdin's method, and our own script averages over energy, so counts and shares are approximate.", "A shell's centre is the mean energy of the middle 80% of its filled states, over all its element's atoms, and its marks are the means around their 10% and 90% points. Its count includes its share of the bonds, so a formally empty shell has one too.", "What a shell has below the lowest energy that is counted, as in the 2s bands of N, O and F, is left out, so its count can be short.", "Energies are from the valence-band top, and states are counted down to −12 eV, or −17 for Te 5s. A shell may have gaps between its marks, so its centre is a mean and needn't be a level. Weight in a distant band can pull a mark far out, and the centre too.", "The shares of the highest filled and the lowest empty state are means over any states that are degenerate with them. Those within 0.3 eV can differ, since a flatter band nearby can outweigh that state.", "The rest of the states lies in shells that aren't named, such as most elements' outer s, or in no orbital, as between the atoms. Most metals' empty p shells aren't projected on, so their neighbours' counts and shares take in part of that weight.", "These states are calculated without spin–orbit coupling, which would split Te 5p.", "The remaining notes are on the crystal's structure and ground state.", "In a wide-gap oxide of Ti, V, Nb, Ta, Mo or W, the gap in r²SCAN is typically 0 to 15% below the measured edge of absorption, by our tests."], "values": {"filled_shells": {"Ti 3d": {"electrons_per_atom": 1.9, "centre_eV": -3.27, "lower_mark_eV": -5.9, "upper_mark_eV": -1.0}, "Te 5s": {"electrons_per_atom": 1.4, "centre_eV": -7.84, "lower_mark_eV": -10.2, "upper_mark_eV": -0.5}, "Te 5p": {"electrons_per_atom": 1.8, "centre_eV": -4.05, "lower_mark_eV": -6.1, "upper_mark_eV": -0.9}, "O 2p": {"electrons_per_atom": 5.0, "centre_eV": -2.48, "lower_mark_eV": -5.9, "upper_mark_eV": -0.5}}, "shares_within_0.3_eV_of_the_valence_band_top_percent": {"O 2p": 72, "Te 5p": 12, "Te 5s": 12, "Ti 3d": 2, "the rest": 2}, "shares_within_0.3_eV_of_the_conduction_band_bottom_percent": {"Ti 3d": 75, "Te 5p": 11, "O 2p": 10, "the rest": 4}, "shares_of_the_highest_filled_state_percent": {"O 2p": 70, "Te 5s": 16, "Te 5p": 12, "the rest": 3}, "shares_of_the_lowest_empty_state_percent": {"Ti 3d": 71, "Te 5p": 17, "O 2p": 6, "the rest": 5}}, "structure": {"cell": {"a": 11.061}, "sites": [["Ti", "8a", 0, 0, 0], ["Te", "24d", 0.2071, 0, 0.25], ["O", "16c", 0.1721, 0.1721, 0.1721], ["O", "48e", 0.061, 0.1334, 0.599]], "relaxed_in": "r²SCAN", "starting_structure": "a measured one from the Crystallography Open Database"}, "ground_state": {"method": "r²SCAN", "program": "our DFT code", "energy_above_hull_meV_per_atom": 0, "magnetic_order": "none"}, "run_times": {"this_property": ["Our DFT code, r²SCAN single point with density of states (48 atoms, 4×4×4 k-mesh, 7×7×7 k-mesh for the density of states): 54 s on 16 vCPUs (AMD EPYC)."]}}